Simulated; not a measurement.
{"formula": "V2Co3B2", "space_group": "Cmmm", "property": "Bader charges", "method": {"name": "r²SCAN, with Bader's analysis of the density", "program": "our DFT code", "known_error": "In our tests on over 100 crystals, our DFT code's and VASP's mean charges of an element differed by 0.01 e in the median, and by about 0.3 e at most, in perchlorates, where our DFT code's match a calculation with all the electrons."}, "notes": ["Sites are numbered by element in the order of the structure's list, and are given only where an element's atoms differ by 0.05 e or more.", "A Bader charge is not an oxidation state: in a salt it's usually smaller, and in an alloy it also counts how the atoms share the space.", "Our own script averages the atoms' charges, and gives any maximum of the density on a bond between two like atoms of a non-metal or metalloid to those atoms.", "Electrons between the atoms, as in an electride, count as an atom's unless the density has a maximum there.", "The remaining notes are on the crystal's structure and ground state.", "r²SCAN puts the magnetic metals Cr, Fe and Co too low in energy beside many of their compounds, so one that has been made can seem unstable, most of all where that element is among its competing phases.", "r²SCAN can give a metal moments that are too large, or that the real one lacks, and can choose the wrong order."], "structure": {"cell": {"a": 2.931, "b": 15.468, "c": 3.022}, "sites": [["V", "4i", 0, 0.1736, 0], ["Co", "2a", 0, 0, 0], ["Co", "4j", 0, 0.4208, 0.5], ["B", "4j", 0, 0.2804, 0.5]], "relaxed_in": "r²SCAN", "starting_structure": "a calculated one from the Alexandria database"}, "values": {"mean_charges_e": {"V": 1.22, "Co": -0.2, "B": -0.91}, "charges_of_unlike_sites_e": {"Co1": -0.11, "Co2": -0.25}, "mean_basin_volumes_Å3": {"V": 8.5, "Co": 11.7, "B": 8.2}}, "ground_state": {"method": "r²SCAN", "program": "our DFT code", "energy_above_hull_meV_per_atom": 86, "magnetic_order": "ferromagnetic"}, "run_times": {"this_property": ["Our DFT code, r²SCAN single point with Bader charges (7 atoms, 1,280 k-points, spin-polarised): 33 s on 16 vCPUs (AMD EPYC)."]}}